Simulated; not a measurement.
{"film": "RuSi", "face": "CsCl-type RuSi(110)", "precursor": "Ru(dmbd)(CO)3", "co_reactants": ["SiH3N(CH3)2"], "abbreviations": {"dmbd": "2,3-dimethylbutadiene, C6H10"}, "about": "A calculated cycle of thermal atomic layer deposition (ALD), in growth on one face of the film itself, so it says nothing of nucleation on another material. Its values are calculated, and use a measurement only where they say so. The precursor and the process may never have been tried, and volatility wasn't calculated. * marks an adsorbed species, (g) a gas and (s) a solid. Formulas show which atoms are joined, and no multiple bonds.", "caveat": "In rev-vdW-DF2's tests of this slab with Cl, CO and an adatom, a finer k-mesh than the energies' moved an energy of adsorption by up to 0.03 eV (1.5%), a wider cell (where the site was the same) by 0.02 eV (1.1%), and more held layers by 0.04 eV (2.2%), where the percentages are of those energies' mean size. The film is taken to be this form of the crystal, though it may grow in another, or be amorphous.", "series": ["Thermal ALD on CsCl-type RuSi(110) with SiH3N(CH3)2, in which the metal's precursor changes", "Thermal ALD on CsCl-type RuSi(110) from Ru(dmbd)(CO)3, in which the co-reactant changes", "Thermal ALD from Ru(dmbd)(CO)3 and SiH3N(CH3)2, in which the film or its face changes"], "conditions": "Ru(dmbd)(CO)3 at 10 Pa for 2 s, then SiH3N(CH3)2 at 100 Pa for 10 s, each followed by 5 s in vacuum.", "method": {"slab": "The slab was cut from the crystal at rev-vdW-DF2's lattice (a = 2.931 Å), and is 6.3 Å thick, with its lowest 50% of atoms held and Ru and Si outermost. In rev-vdW-DF2 it had the lowest surface energy of 8 endings of 5 low-index faces that aren't polar, each in its smallest cell, at chemical potentials midway between those of the film's equilibria with its two neighbouring solids.", "dft": "Plane-wave PAW DFT in our DFT code. Each adsorbed fragment and each step was calculated alone on a slab about 11 to 14 Å wide. Learned potentials proposed poses and paths, and rev-vdW-DF2 gave the structures and the adsorbates' harmonic vibrations. r²SCAN+rVV10, optB88-vdW and RPBE are single points on those. optB88-vdW is close kin to rev-vdW-DF2, so their agreement shows little. RPBE has no dispersion, and can leave a molecule unbound on those structures, which acts as a false barrier to its landing, so its kinetics means little for bulky precursors.", "network": "The steps were listed by rule: the loss of each ligand, the scissions of small fragments, chosen transfers of H and of ligands, and the ways to volatile products. A step outside that list may be faster. A metal complex or silane that any of our cycles doses is taken only in the pose in which it lands, even where a step makes it on the face. Some have a form that is lower by 0.2 to about 2 eV, so such a step can be far too slow. A larger ligand breaks down only by the one or two routes that a rough search with the learned potential PET-MAD found easiest, and takes H in one order. That choice matters: for one Ru precursor, adding other cycles' carbon fragments cut the growth 7 to 600 times, and the precursor's own deposition thousands of times.", "rates": "Harmonic transition-state theory, on the adsorbates' own modes less a saddle's lowest, with those under 50 cm⁻¹ raised to that, and ideal gases with their full entropy. There's no tunnelling, and equivalent paths count once. Diffusion and a molecule's landing in its adsorbed state are assumed to have no barrier. An atom joins or leaves a solid, with no barrier, as a bare adatom. On a flat face a lone one usually lies well above the solid, so the last ligand may leave more easily at a real step or island. A metal atom can also do so with one of the face's O, as at a kink, and in a further run with one halogen. Either can give etching, which may or may not be real. Where DFT's layers of a compound film's own elements, or of Al or Zn, gather into islands, atoms also pass straight between those and the solids, which can speed etching as well as growth, though a step's values are a lone adatom's. Other atoms first have to leave theirs.", "simulation": "Our own mean-field rate equations, with 15 sites a nm² and nothing fitted to measurements, ran from the clean face for up to 100 cycles. Residues can go on building up for thousands, so even a growth that isn't marked as still changing may later fall, or stop. By-products never return, one with a metal, Si or B but no C or H leaves no faster than its vapour pressure in that functional allows (where it isn't also a reactant, and the calculated solids and 100 Pa of O2 can make it up; RPBE's is often many powers of ten above the others', and can give false etching), and the face keeps its structure. In a cycle, residues stay on top and block the face, and a solid that their chemical potentials favour is only noted. The precursor was also run by itself, on the steps that all its cycles on this face share, and once more with its metal's carbides, nitrides, oxides and phosphides free to grow and one atomic layer of the film within reach. Any carbon of its own can also become graphite, with no barrier, in a third such run, and in no other. In those three its own O, and its N except on a nitride, are crowded as its other fragments are. No other solid has a surface of its own, so the model can miss the growth of an oxide that ends a real window. The cycles ended sooner only where they repeated exactly, or were very slow to integrate. Any others are marked as still changing if their deposit varied by over 5% plus 0.005 atoms a nm² in the last 30, unless they swing. A swing's mean can depend on the time steps. The metal and each calculated compound of the film's two elements can grow, with no barrier to nucleation or to mixing, though a bare metal atom reaches a compound only through its pure solid, and one atomic layer of the earlier film can react in each cycle, or in the whole of a reactant's run by itself. Many windows rest on that depth. Si or B that nothing takes up stays adsorbed, so its dose limits itself by assumption. Bare foreign adatoms that are under 1e-20 a site name no solid, unless the face also holds islands of them, or bare carbon chains.", "crowding": "A fragment's binding weakens as in DFT's layers of it, or of one with the same two or more atoms other than H, and steeply beyond the densest, which a small cell can make too sharp for a large ligand. Any other, and NH3, is raised by the layer's spreading pressure times its van der Waals footprint, and if it's volatile by at most its binding. Any attraction in DFT's layers is left out, unless single atoms gather into islands. A gas with a calculated vapour pressure counts as volatile above 1e-4 Pa, a sharp switch that can itself start or stop the growth. Only this cycle's own layers lend their curves, so another cycle on this face may crowd the same fragment differently. A molecule that may lie on top of the layer takes almost no room, so one that evaporates slowly can pile up past a layer. A metal complex's saddle is raised as its reactants are, and any other by the mean of its two sides. There are no hydrogen bonds between unlike species, so NH3 and H2O are hindered too much. In 5678 of our rev-vdW-DF2 calculations of a fragment or a saddle in a layer of another, made after this rule was chosen, the mean rise was 0.52 eV, and 0.80 eV by this rule, whose mean error was 0.50 eV (77% of the rises' mean size). 40% of those layers were of O, CO, Cl or F, and 75% on pure metals. A full layer can jam, since a step's products need their whole size in it, which can give a false lack of growth. Growth can be very sensitive to those sizes: making one residue 7% smaller cut one cycle's a hundredfold, and giving fragments that differ only in H their own sizes, in place of one, moved some onsets by over 200 K, in several functionals alike. The model also assumes that H crowds only H, that bare metal atoms crowd only each other, that a co-reactant's own O, N, halogen, Si, B, Al or Zn species crowd only each other (but for O beside a halide or oxide precursor), and that all the rest crowd each other. In DFT's layers those groups do crowd each other. The assumption stands in for a real layer's defects and for reactions on top of it, so the groups' amounts can add up to more than a real face holds. One further run has a single group. Where a layer was calculated in two cells, and its lone fragment binds more strongly in the wider one than in the narrower, that gain is left out, as is any smaller repulsion."}, "checks_against_measurements": ["This model missed our pass mark against published processes (70% of each outcome right, and temperatures within 50 K, better than guessing their median and 75% in order). So did an earlier version, whose cases guided its changes. It ran at its own doses, on flat faces, and is fitted to no case, but wasn't built blind to any. Growth counted, self-limited or not, at any temperature that the paper tried, unless one foreign solid stayed favoured. The figures are rev-vdW-DF2's. Its new cases are too few for a pass. Of 6 processes that grew the metal, it grew it in 3, but all of those are just old cases with one more dose. In 6 that grew an oxide or a nitride, it grew no metal, but nothing else either. For 7 precursors, its temperatures of decomposition were a mean 219 K from the published ones (42% of the absolute temperature; +162 K with its sign), or 120 K (23%; +40 K) if their carbon can become graphite, against 85 K for guessing their median. Many of the published ones are only upper bounds, and one is disputed. On the old cases, which are no test of the changes, it grew the metal in 19 of the 24 that did (RPBE in 4, and rev-vdW-DF2 in 2 if every adsorbate crowds every other), and wrongly in 3 of the 11 that didn't. It was off by 78 K (16%; +58 K) in 18 lowest reported temperatures of growth, against 47 K for guessing, and by 267 K (50%; +255 K) in 8 of decomposition, or 126 K (24%; +37 K) with graphite, against 86 K. Temperatures outside 50 to 650 °C count as those ends, and without graphite 9 of the 15 precursors didn't decompose below 650 °C. Most of the processes that grew the metal burn the ligands of Ru, Rh or Ir, and none confirms the model's growth from a chloride, or of a silicide or an aluminide.", "Against the tabulated enthalpies of 26 whole reactions of 12 precursors (halides, carbonyls and RuO₄), for each molecule of precursor, the mean absolute error was 1.57 eV (47% of the mean size) in rev-vdW-DF2, 1.59 (47%) in r²SCAN+rVV10, 1.94 (57%) in optB88-vdW and 1.76 (52%) in RPBE. Every one was too far uphill in every method, so the methods' spread doesn't show this error. VASP repeated three of them in all but RPBE, and was a further 0.05 to 0.36 eV uphill (2% to 13% of the error). In rev-vdW-DF2, 93 differences between them of over 0.3 eV (5.1 on average) were 15% off, and 95% had the right sign. So rev-vdW-DF2 missed our pass mark (0.5 eV and 15%). For 3 that burn two precursors' ligands, the mean absolute error was 5.53 eV (8.9% of the mean size) in rev-vdW-DF2, 4.46 (7.1%) in r²SCAN+rVV10, 5.67 (9.1%) in optB88-vdW and 4.88 (7.8%) in RPBE. So rev-vdW-DF2 missed our pass mark (the same).", "Against 15 barriers of small molecules on Ru, Rh, Ir and NiAl, derived from measurements (three are those of functionals that match molecular beams, one of them RPBE), the mean absolute error was 0.41 eV (46% of the mean size) in rev-vdW-DF2, 0.50 (55%) in r²SCAN+rVV10, 0.35 (39%) in optB88-vdW and 0.16 (18%) in RPBE. On average rev-vdW-DF2 put the 7 from the gas 0.56 eV (77%) too low, the 5 splittings on the surface 0.29 eV (31%) too low and the 3 recombinations 0.28 eV (22%) too high. In rev-vdW-DF2, 29 differences between them of over 0.2 eV (0.87 on average) were 58% off, and 86% had the right sign. So rev-vdW-DF2 missed our pass mark (0.2 eV and 25%, with differences under 50% off and 85% right in sign). RPBE met it. Trends between faces are barely tested. No measured case had a halogen, a precursor or a large ligand, or was on Mo or a silicide.", "Against 9 binding energies of H, O and small molecules on Ru, Rh and Ir, derived from measurements, the mean absolute error was 0.33 eV (29% of the mean size) in rev-vdW-DF2, 0.49 (43%) in r²SCAN+rVV10, 0.33 (29%) in optB88-vdW and 0.29 (25%) in RPBE. In rev-vdW-DF2, all of them were too strong. RPBE's error is mostly that of NH₃ and two alkanes, which it binds too weakly or not at all. In rev-vdW-DF2, 7 differences between them of over 0.2 eV (0.61 on average) were 25% off, and 100% had the right sign. So rev-vdW-DF2 missed our pass mark (0.2 eV and 25%, with differences under 50% off and 85% right in sign). Trends between faces are barely tested. No measured case had a halogen, a precursor or a large ligand, or was on Mo or a compound."], "this_network": {"fragments": 103, "steps": {"with a saddle": 151, "with no saddle on their lowest proposed path": 1, "with an estimated top": 4}, "layers": 21}, "how_steps_are_given": "Each functional's list is the reaction energy and the barrier (electronic, in eV), and log10 of the rate constant per second at 200, 300 and 400 °C. All are for the bare face, and count from reactants that lie apart, so crowding changes them. A rate is the constant times each reactant's coverage, and a landing's is for one site at its dose's pressure. The bonds and the prefactor are rev-vdW-DF2's, and the prefactor goes with the electronic barrier at 300 °C. The lists of fastest steps rank only scissions, chosen transfers and desorption, and not additions or most other reverse steps, which may be faster.", "cycle": {"simulation": "rev-vdW-DF2's at 400 °C", "outcome": "self-limited growth, off the film's composition, with solid C favoured", "its last cycle's balance for each Ru atom, to two figures, without traces but with side reactions, which an endless supply of gas can make huge": "Ru(dmbd)(CO)3(g) + 1.5 SiH3N(CH3)2(g) → 0.5 Ru2Si3(s) + 1.3 CH3NCH2(g) + 3.1 C2H2(g) + 0.24 HCN(g) + 3 CO(g) + 5.3 H2(g)", "route": "One closed route along that cycle's net flows, for one unit of Ru2Si3. Others run beside it, so its net reaction needn't be the balance.", "net": {"reaction": "2 Ru(dmbd)(CO)3(g) + 3 SiH3N(CH3)2(g) → Ru2Si3(s) + 3 CH3NCH2(g) + 6 C2H2(g) + 6 CO(g) + 10 H2(g)", "electronic energy, and free energy at 200, 300 and 400 °C with each gas at 1 bar, in eV": {"rev-vdW-DF2": [21.98, 6.42, 3.68, 0.93], "r²SCAN+rVV10": [23.82, 8.26, 5.52, 2.77], "optB88-vdW": [21.94, 6.38, 3.64, 0.89], "RPBE": [19.72, 4.16, 1.42, -1.33]}, "agreement": "The functionals agree on the sign at 300 °C, where they differ by up to 4.10 eV, or 115% of its mean size.", "by_other_methods": {"about": "Enthalpy at 298 K, partly from measurement. The gases and the solid's free atoms are in each method, in Gaussians, with rev-vdW-DF2's vibrations. The atoms condense by their elements' measured enthalpies of sublimation (CRC Handbook, 2000), and a compound forms from its elements in rev-vdW-DF2. It has no spin–orbit coupling, whose lowering of a heavy atom would put deposition further downhill. No rate or simulation uses it. Against the tabulated enthalpies of 12 reductions of gaseous halides and oxides by H₂, the mean absolute error was 0.46 eV (20% of the mean size) in ωB97M-V, 0.55 (23%) in ωB97M(2) and 0.35 (15%) in CCSD(T). So ωB97M-V missed our pass mark (0.5 eV and 15%). On the 26 reactions by which the slabs' methods were checked, the mean absolute error was 0.72 eV (21% of the mean size) in ωB97M-V, 0.85 (25%) in ωB97M(2) and 0.32 (9.4%) in CCSD(T). On the 3 that burn ligands, the mean absolute error was 1.68 eV (2.7% of the mean size) in ωB97M-V, 1.68 (2.7%) in ωB97M(2) and 0.32 (2.1%) in CCSD(T) (on the 1 that gave a value). No scored case had Rh or Ir.", "enthalpy_at_25_°C_eV": {"CCSD(T)": 17.32, "ωB97M-V": 17.41, "ωB97M(2)": 19.01}}}, "doses": [{"dose": "Ru(dmbd)(CO)3", "sum": "2 Ru(dmbd)(CO)3(g) + 2 C2* + 3/5 Si* → 1/5 Ru2Si3(s) + 8/5 Ru(CH3C(CH)C(CH2)CH3)* + 2 C2H2(g) + 4/5 CH2CC* + 6 CO(g)", "steps": [{"step": "Ru(dmbd)(CO)3(g) → Ru(dmbd)(CO)3*", "times": "2", "rev-vdW-DF2": [-0.8, 0.0, 3.7, 3.7, 3.6], "r²SCAN+rVV10": [-1.0, 0.0, 3.7, 3.7, 3.6], "optB88-vdW": [-0.89, 0.0, 3.7, 3.7, 3.6], "RPBE": [0.55, 0.55, -7.1, -6.0, -5.1]}, {"step": "Ru(dmbd)(CO)3* → Ru(dmbd)(CO)2* + CO*", "times": "2", "note": "Its top isn't a converged saddle, but is held where a learned potential's was.", "rev-vdW-DF2": [-2.07, 0.0, 13.0, 13.1, 13.1], "r²SCAN+rVV10": [-2.14, 0.0, 13.0, 13.1, 13.1], "optB88-vdW": [-1.94, 0.0, 13.0, 13.1, 13.1], "RPBE": [-1.48, 0.19, 8.8, 9.2, 9.4], "log10_prefactor": 13.1}, {"step": "Ru(dmbd)(CO)2* → Ru(dmbd)(CO)* + CO*", "times": "2", "rev-vdW-DF2": [-0.5, 0.12, 11.2, 11.4, 11.6], "r²SCAN+rVV10": [-0.56, 0.13, 11.1, 11.3, 11.5], "optB88-vdW": [-0.48, 0.11, 11.4, 11.6, 11.7], "RPBE": [-0.71, 0.17, 10.7, 11.0, 11.3], "bonds_at_the_saddle": "Ru–C 2.42 Å", "log10_prefactor": 12.5}, {"step": "Ru(dmbd)(CO)* → Ru(dmbd)* + CO*", "times": "2", "rev-vdW-DF2": [0.16, 0.6, 6.4, 7.5, 8.2], "r²SCAN+rVV10": [0.13, 0.64, 6.0, 7.1, 8.0], "optB88-vdW": [0.11, 0.56, 6.8, 7.8, 8.6], "RPBE": [0.12, 0.7, 5.3, 6.6, 7.5], "bonds_at_the_saddle": "Ru–C 2.58 Å", "log10_prefactor": 12.8}, {"step": "Ru(dmbd)* → Ru(CH3C(CH)C(CH2)CH3)* + H*", "times": "2", "rev-vdW-DF2": [0.6, 1.06, 3.3, 5.0, 6.2], "r²SCAN+rVV10": [0.66, 1.11, 2.7, 4.5, 5.8], "optB88-vdW": [0.72, 1.7, 3.7, 5.1], "RPBE": [0.8, 1.26, 1.1, 3.2, 4.7], "bonds_at_the_saddle": "C–H 1.84 Å", "log10_prefactor": 14.3}, {"step": "Ru(CH3C(CH)C(CH2)CH3)* → Ru* + CH3C(CH)C(CH2)CH3*", "times": "2/5", "note": "Its top isn't a converged saddle, but is held where a learned potential's was.", "rev-vdW-DF2": [0.93, 1.76, -6.6, -3.3, -1.0], "r²SCAN+rVV10": [0.81, 1.77, -6.7, -3.4, -1.1], "optB88-vdW": [0.9, 1.56, -4.5, -1.6, 0.5], "RPBE": [1.2, 1.85, -7.6, -4.1, -1.7], "log10_prefactor": 12.2}, {"step": "CH3C(CH)C(CH2)CH3* → CH3C(C)C(CH2)CH3* + H*", "times": "2/5", "rev-vdW-DF2": [0.23, 0.61, 9.3, 10.2, 10.8], "r²SCAN+rVV10": [0.21, 0.59, 9.5, 10.3, 11.0], "optB88-vdW": [0.17, 0.65, 8.8, 9.8, 10.5], "RPBE": [0.29, 0.68, 8.5, 9.6, 10.3], "bonds_at_the_saddle": "C–H 1.62 Å", "log10_prefactor": 15.5}, {"step": "CH3C(C)C(CH2)CH3* → CH3C(C)C(CH)CH3* + H*", "times": "2/5", "rev-vdW-DF2": [0.3, 0.7, 7.1, 8.2, 9.0], "r²SCAN+rVV10": [0.19, 0.72, 7.0, 8.1, 8.9], "optB88-vdW": [0.49, 0.86, 5.4, 6.8, 7.9], "RPBE": [0.53, 0.74, 6.7, 7.9, 8.8], "bonds_at_the_saddle": "C–H 1.65 Å", "log10_prefactor": 14.4}, {"step": "CH3C(C)C(CH)CH3* → CH3C(C)C(C)CH3* + H*", "times": "2/5", "rev-vdW-DF2": [0.0, 0.35, 10.4, 10.9, 11.3], "r²SCAN+rVV10": [0.04, 0.4, 9.9, 10.5, 10.9], "optB88-vdW": [0.02, 0.4, 9.9, 10.5, 10.9], "RPBE": [0.04, 0.41, 9.8, 10.4, 10.9], "bonds_at_the_saddle": "C–H 1.65 Å", "log10_prefactor": 14.0}, {"step": "CH3C(C)C(C)CH3* → 2 CH3CC*", "times": "2/5", "rev-vdW-DF2": [0.95, 1.86, -4.9, -1.5, 0.9], "r²SCAN+rVV10": [0.96, 1.98, -6.2, -2.6, 0.0], "optB88-vdW": [0.97, 1.82, -4.4, -1.1, 1.2], "RPBE": [0.78, 1.8, -4.3, -1.0, 1.3], "bonds_at_the_saddle": "C–C 2.36 Å", "log10_prefactor": 14.9}, {"step": "CH3CC* → CH2CC* + H*", "times": "4/5", "rev-vdW-DF2": [0.5, 1.27, 0.4, 2.5, 3.9], "r²SCAN+rVV10": [0.56, 1.37, -0.7, 1.6, 3.2], "optB88-vdW": [0.47, 1.31, 0.0, 2.1, 3.6], "RPBE": [0.55, 1.43, -1.3, 1.1, 2.7], "bonds_at_the_saddle": "C–H 1.63 Å", "log10_prefactor": 13.6}, {"step": "C2* + H* → CHC*", "times": "2", "rev-vdW-DF2": [-0.86, 0.71, 5.2, 6.5, 7.4], "r²SCAN+rVV10": [-0.96, 0.75, 4.8, 6.1, 7.1], "optB88-vdW": [-0.74, 0.66, 5.7, 6.9, 7.7], "RPBE": [-0.86, 0.74, 4.8, 6.2, 7.1], "bonds_at_the_saddle": "C–H 1.50 Å", "log10_prefactor": 12.7}, {"step": "CHC* + H* → C2H2*", "times": "2", "rev-vdW-DF2": [-0.38, 0.8, 4.3, 5.7, 6.8], "r²SCAN+rVV10": [-0.42, 0.88, 3.4, 5.0, 6.2], "optB88-vdW": [-0.45, 0.82, 4.1, 5.6, 6.6], "RPBE": [-0.46, 0.81, 4.2, 5.7, 6.7], "bonds_at_the_saddle": "C–H 1.57 Å", "log10_prefactor": 12.8}, {"step": "C2H2* → C2H2(g)", "times": "2", "rev-vdW-DF2": [1.87, 1.87, -1.9, 1.5, 3.8], "r²SCAN+rVV10": [2.08, 2.08, -4.2, -0.4, 2.2], "optB88-vdW": [1.77, 1.77, -0.8, 2.3, 4.5], "RPBE": [1.11, 1.11, 6.2, 8.1, 9.5], "log10_prefactor": 17.9}, {"step": "CO* → CO(g)", "times": "6", "rev-vdW-DF2": [1.77, 1.77, -2.3, 0.8, 3.0], "r²SCAN+rVV10": [1.87, 1.87, -3.4, -0.1, 2.2], "optB88-vdW": [1.72, 1.72, -1.7, 1.3, 3.4], "RPBE": [1.4, 1.4, 1.7, 4.1, 5.7], "log10_prefactor": 16.4}, {"step": "Ru* → Ru(s)", "times": "2/5", "reaction_energy_eV": {"rev-vdW-DF2": -1.86, "r²SCAN+rVV10": -1.65, "optB88-vdW": -1.77, "RPBE": -1.63}}, {"step": "2/3 Ru(s) + Si* → 1/3 Ru2Si3(s)", "times": "3/5", "reaction_energy_eV": {"rev-vdW-DF2": -1.12, "r²SCAN+rVV10": -1.31, "optB88-vdW": -1.09, "RPBE": -1.26}}]}, {"dose": "SiH3N(CH3)2", "sum": "8/5 Ru(CH3C(CH)C(CH2)CH3)* + 3 SiH3N(CH3)2(g) + 4/5 CH2CC* → 4/5 Ru2Si3(s) + 3 CH3NCH2(g) + 4 C2H2(g) + 10 H2(g) + 2 C2* + 3/5 Si*", "steps": [{"step": "Ru(CH3C(CH)C(CH2)CH3)* → Ru* + CH3C(CH)C(CH2)CH3*", "times": "8/5", "values": "as above"}, {"step": "CH3C(CH)C(CH2)CH3* → CH3C(C)C(CH2)CH3* + H*", "times": "8/5", "values": "as above"}, {"step": "CH3C(C)C(CH2)CH3* → CH3C(C)C(CH)CH3* + H*", "times": "8/5", "values": "as above"}, {"step": "CH3C(C)C(CH)CH3* → CH3C(C)C(C)CH3* + H*", "times": "8/5", "values": "as above"}, {"step": "CH3C(C)C(C)CH3* → 2 CH3CC*", "times": "8/5", "values": "as above"}, {"step": "SiH3N(CH3)2(g) → SiH3N(CH3)2*", "times": "3", "rev-vdW-DF2": [-2.11, 0.0, 5.0, 4.9, 4.9], "r²SCAN+rVV10": [-2.32, 0.0, 5.0, 4.9, 4.9], "optB88-vdW": [-1.94, 0.0, 5.0, 4.9, 4.9], "RPBE": [-0.89, 0.0, 5.0, 4.9, 4.9]}, {"step": "SiH3N(CH3)2* → SiH2N(CH3)2* + H*, with no saddle by assumption", "times": "3", "note": "Many starts of SiH3N(CH3)2* fell apart as they relaxed on the learned potential PET-MAD, so the simulation lets it split and rejoin with no saddle, beside any path that has one. DFT didn't test that.", "reaction_energy_eV": {"rev-vdW-DF2": -0.07, "r²SCAN+rVV10": -0.03, "optB88-vdW": -0.1, "RPBE": -0.06}}, {"step": "SiH2N(CH3)2* → SiHN(CH3)2* + H*", "times": "3", "rev-vdW-DF2": [0.17, 0.48, 9.1, 9.9, 10.5], "r²SCAN+rVV10": [0.23, 0.59, 8.0, 9.0, 9.7], "optB88-vdW": [0.16, 0.49, 9.0, 9.9, 10.5], "RPBE": [0.18, 0.51, 8.8, 9.7, 10.3], "bonds_at_the_saddle": "Si–H 3.47 Å", "log10_prefactor": 14.2}, {"step": "SiHN(CH3)2* → SiN(CH3)2* + H*", "times": "3", "rev-vdW-DF2": [0.06, 0.4, 11.3, 11.9, 12.4], "r²SCAN+rVV10": [-0.03, 0.36, 11.7, 12.3, 12.7], "optB88-vdW": [0.17, 0.53, 9.9, 10.8, 11.4], "RPBE": [-0.24, 0.12, 13.0, 13.1, 13.1], "bonds_at_the_saddle": "Si–H 3.39 Å", "log10_prefactor": 15.4}, {"step": "SiN(CH3)2* → N(CH3)2* + Si*", "times": "3", "rev-vdW-DF2": [1.07, 1.23, -0.7, 1.5, 3.1], "r²SCAN+rVV10": [1.25, 1.48, -3.3, -0.6, 1.3], "optB88-vdW": [1.01, 1.1, 0.7, 2.7, 4.1], "RPBE": [1.55, 1.55, -4.1, -1.2, 0.8], "bonds_at_the_saddle": "N–Si 2.65 Å", "log10_prefactor": 12.4}, {"step": "N(CH3)2* → CH3NCH2* + H*", "times": "3", "rev-vdW-DF2": [0.12, 0.7, 6.3, 7.4, 8.2], "r²SCAN+rVV10": [0.13, 0.69, 6.5, 7.6, 8.3], "optB88-vdW": [0.24, 0.87, 4.6, 6.0, 7.0], "RPBE": [0.3, 0.89, 4.4, 5.8, 6.9], "bonds_at_the_saddle": "C–H 1.55 Å", "log10_prefactor": 13.6}, {"step": "CH3NCH2* → CH3NCH2(g)", "times": "3", "rev-vdW-DF2": [1.27, 1.27, 5.5, 7.7, 9.2], "r²SCAN+rVV10": [1.37, 1.37, 4.4, 6.8, 8.4], "optB88-vdW": [1.24, 1.24, 5.9, 8.0, 9.4], "RPBE": [0.24, 0.24, 13.0, 13.1, 13.1], "log10_prefactor": 18.8}, {"step": "CH3CC* → CH2CC* + H*", "times": "16/5", "values": "as above"}, {"step": "CH2CC* → CH2C* + C*", "times": "4", "rev-vdW-DF2": [0.08, 1.48, -3.0, -0.3, 1.6], "r²SCAN+rVV10": [-0.04, 1.4, -2.2, 0.3, 2.1], "optB88-vdW": [0.13, 1.59, -4.2, -1.3, 0.7], "RPBE": [0.53, 1.86, -7.1, -3.7, -1.3], "bonds_at_the_saddle": "C–C 1.83 Å", "log10_prefactor": 12.6}, {"step": "CH2C* → CHC* + H*", "times": "4", "rev-vdW-DF2": [0.85, 1.44, -0.5, 2.0, 3.7], "r²SCAN+rVV10": [0.84, 1.44, -0.5, 2.0, 3.7], "optB88-vdW": [0.92, 1.54, -1.6, 1.1, 2.9], "RPBE": [0.91, 1.51, -1.3, 1.3, 3.2], "bonds_at_the_saddle": "C–H 1.62 Å", "log10_prefactor": 14.6}, {"step": "CHC* + H* → C2H2*", "times": "4", "values": "as above"}, {"step": "C2H2* → C2H2(g)", "times": "4", "values": "as above"}, {"step": "2 C* → C2*", "times": "2", "note": "Its top isn't a converged saddle, but is held where a learned potential's was.", "rev-vdW-DF2": [-0.04, 0.5, 2.7, 4.3], "r²SCAN+rVV10": [0.17, 1.46, -2.1, 0.6, 2.5], "optB88-vdW": [-0.14, 1.2, 0.7, 2.9, 4.4], "RPBE": [-0.55, 1.02, 2.6, 4.4, 5.7], "log10_prefactor": 13.4}, {"step": "2 H* → H2*", "times": "10", "rev-vdW-DF2": [0.1, 0.2, 10.9, 11.2, 11.5], "r²SCAN+rVV10": [0.07, 0.17, 11.2, 11.5, 11.7], "optB88-vdW": [0.12, 0.24, 10.4, 10.8, 11.2], "RPBE": [0.05, 0.16, 11.3, 11.6, 11.8], "bonds_at_the_saddle": "H–H 1.32 Å", "log10_prefactor": 12.9}, {"step": "H2* → H2(g)", "times": "10", "rev-vdW-DF2": [0.35, 0.35, 11.5, 12.1, 12.4], "r²SCAN+rVV10": [0.48, 0.48, 10.1, 10.9, 11.4], "optB88-vdW": [0.26, 0.26, 12.5, 12.8, 13.1], "RPBE": [0.13, 0.13, 13.0, 13.1, 13.1], "log10_prefactor": 15.1}, {"step": "Ru* → Ru(s)", "times": "8/5", "values": "as above"}, {"step": "2/3 Ru(s) + Si* → 1/3 Ru2Si3(s)", "times": "12/5", "values": "as above"}]}]}, "competing_reactions": {"fastest_steps_of_each_reactant_and_ligand": {"Ru(dmbd)(CO)3*": [{"step": "Ru(dmbd)(CO)3* → Ru(dmbd)(CO)2* + CO*", "values": "as above"}, {"step": "Ru(dmbd)(CO)3* → Ru(dmbd)(CO)3(g)", "rev-vdW-DF2": [0.8, 0.8, 9.4, 10.8, 11.8], "r²SCAN+rVV10": [1.0, 1.0, 7.3, 9.1, 10.3], "optB88-vdW": [0.89, 0.89, 8.5, 10.1, 11.1], "RPBE": [-0.55, 0.0, 13.0, 13.1, 13.1], "log10_prefactor": 17.9}, {"step": "Ru(dmbd)(CO)3* → Ru(CO)3* + dmbd*", "note": "Its top isn't a converged saddle, but is held where a learned potential's was.", "rev-vdW-DF2": [-1.8, 0.61, 5.1, 6.3, 7.1], "r²SCAN+rVV10": [-1.83, 0.54, 5.8, 6.9, 7.6], "optB88-vdW": [-1.61, 0.56, 5.7, 6.7, 7.5], "RPBE": [-0.85, 0.79, 3.2, 4.7, 5.7], "log10_prefactor": 11.7}], "SiH3N(CH3)2*": [{"step": "SiH3N(CH3)2* → SiH2N(CH3)2* + H*, with no saddle by assumption", "values": "as above"}, {"step": "SiH3N(CH3)2* → SiH2N(CH3)2* + H*", "rev-vdW-DF2": [-0.07, 0.13, 12.0, 12.2, 12.3], "r²SCAN+rVV10": [-0.03, 0.17, 11.6, 11.9, 12.1], "optB88-vdW": [-0.1, 0.11, 12.3, 12.4, 12.5], "RPBE": [-0.06, 0.16, 11.8, 12.0, 12.1], "bonds_at_the_saddle": "Si–H 2.74 Å", "log10_prefactor": 13.4}, {"step": "SiH3N(CH3)2* → N(CH3)2* + SiH3*", "rev-vdW-DF2": [0.64, 1.11, 2.0, 4.0, 5.4], "r²SCAN+rVV10": [0.72, 1.15, 1.6, 3.6, 5.1], "optB88-vdW": [0.55, 1.02, 2.9, 4.8, 6.0], "RPBE": [0.62, 1.11, 2.0, 4.0, 5.4], "bonds_at_the_saddle": "N–Si 3.60 Å", "log10_prefactor": 13.7}, {"step": "SiH3N(CH3)2* → SiH3N(CH3)2(g)", "rev-vdW-DF2": [2.11, 2.11, -3.1, 0.7, 3.4], "r²SCAN+rVV10": [2.32, 2.32, -5.4, -1.2, 1.8], "optB88-vdW": [1.94, 1.94, -1.3, 2.2, 4.6], "RPBE": [0.89, 0.89, 10.0, 11.5, 12.5], "log10_prefactor": 19.3}], "dmbd*": [{"step": "dmbd* → CH3C(CH2)C(CH2)CH2* + H*", "rev-vdW-DF2": [0.6, 0.89, 5.4, 6.7, 7.7], "r²SCAN+rVV10": [0.63, 0.95, 4.7, 6.2, 7.3], "optB88-vdW": [0.6, 0.88, 5.5, 6.9, 7.8], "RPBE": [0.74, 0.92, 5.1, 6.5, 7.5], "bonds_at_the_saddle": "C–H 1.70 Å", "log10_prefactor": 14.6}, {"step": "dmbd* → dmbd(g)", "rev-vdW-DF2": [1.52, 1.52, 3.4, 6.0, 7.9], "r²SCAN+rVV10": [1.63, 1.63, 2.1, 5.0, 7.0], "optB88-vdW": [1.41, 1.41, 4.5, 6.9, 8.7], "RPBE": [-0.1, 0.0, 13.0, 13.1, 13.1], "log10_prefactor": 19.4}, {"step": "dmbd* → CH3C(CH)C(CH2)CH3* + H*", "rev-vdW-DF2": [0.41, 1.22, 1.5, 3.5, 4.9], "r²SCAN+rVV10": [0.42, 1.27, 1.0, 3.1, 4.5], "optB88-vdW": [0.44, 1.29, 0.7, 2.9, 4.4], "RPBE": [0.47, 1.36, 0.0, 2.3, 3.9], "bonds_at_the_saddle": "C–H 1.78 Å", "log10_prefactor": 14.2}], "CO*": [{"step": "CO* → CO(g)", "values": "as above"}, {"step": "CO* → C* + O*", "rev-vdW-DF2": [0.97, 2.82, -17.4, -12.3, -8.6], "r²SCAN+rVV10": [0.8, 2.87, -17.9, -12.6, -9.0], "optB88-vdW": [0.95, 2.78, -16.9, -11.9, -8.3], "RPBE": [1.68, 3.33, -22.9, -16.8, -12.5], "bonds_at_the_saddle": "C–O 1.84 Å", "log10_prefactor": 12.5}]}, "the_precursor_alone": {"about": "One dose and purge of the precursor on the clean face at 400 °C, in rev-vdW-DF2's simulation.", "gases_given_off_less_taken_up_per_nm2": {"CO(g)": 8.4, "H2(g)": 4.4, "Ru(dmbd)(CO)3(g)": -2.8, "C2H2(g)": 0.23, "CH3CCH(g)": 0.049}, "left_on_each_nm2": {"CH2CC*": 1.9, "Ru(CH3C(CH)C(CH2)CH3)*": 1.2, "Ru(CH3C(CH2)C(CH2)CH2)*": 0.45, "C2*": 0.3}, "one_of_its_routes": "Ru(dmbd)(CO)3(g) → Ru(CH3C(CH)C(CH2)CH3)* + 3 CO(g) + 1/2 H2(g)", "steps": [{"step": "Ru(dmbd)(CO)3(g) → Ru(dmbd)(CO)3*", "values": "as above"}, {"step": "Ru(dmbd)(CO)3* → Ru(dmbd)(CO)2* + CO*", "values": "as above"}, {"step": "Ru(dmbd)(CO)2* → Ru(dmbd)(CO)* + CO*", "values": "as above"}, {"step": "Ru(dmbd)(CO)* → Ru(dmbd)* + CO*", "values": "as above"}, {"step": "Ru(dmbd)* → Ru(CH3C(CH)C(CH2)CH3)* + H*", "values": "as above"}, {"step": "CO* → CO(g)", "times": "3", "values": "as above"}, {"step": "2 H* → H2*", "times": "1/2", "values": "as above"}, {"step": "H2* → H2(g)", "times": "1/2", "values": "as above"}]}, "by_thermodynamics": {"about": "Each reactant's most favourable overall reaction by itself or with the film, whatever its rate, among the calculated solids and this network's gases, by rev-vdW-DF2's free energy at 300 °C.", "Ru(dmbd)(CO)3": {"reaction": "3/2 RuSi(s) + Ru(dmbd)(CO)3(g) → 3/2 SiO2(s) + 5/2 Ru(s) + 13/2 C(s) + 5/2 CH4(g)", "electronic energy, and free energy at 200, 300 and 400 °C with each gas at 1 bar, in eV": {"rev-vdW-DF2": [-8.8, -8.98, -9.01, -9.02], "r²SCAN+rVV10": [-9.41, -9.59, -9.62, -9.63], "optB88-vdW": [-9.35, -9.54, -9.56, -9.57], "RPBE": [-6.71, -6.89, -6.92, -6.93]}, "agreement": "The functionals agree on the sign at 300 °C, where they differ by up to 2.70 eV, or 31% of its mean size."}, "SiH3N(CH3)2": {"reaction": "1/2 RuSi(s) + SiH3N(CH3)2(g) → 1/4 Ru2Si3(s) + 1/4 Si3N4(s) + 1/2 H2(g) + 2 CH4(g)", "electronic energy, and free energy at 200, 300 and 400 °C with each gas at 1 bar, in eV": {"rev-vdW-DF2": [-3.24, -3.9, -4.04, -4.17], "r²SCAN+rVV10": [-3.5, -4.17, -4.3, -4.44], "optB88-vdW": [-3.28, -3.95, -4.08, -4.22], "RPBE": [-3.0, -3.67, -3.81, -3.94]}, "agreement": "The functionals agree on the sign at 300 °C, where they differ by up to 0.49 eV, or 12% of its mean size."}}, "decomposition_in_the_gas": {"method": "Single points in Gaussian bases in our DFT code, on PBE0-D3(BJ) structures, for the single steps that a search with the learned potential OrbMol-v2 found likeliest. Saddles have transition-state theory's rates, and bonds that break without one a ceiling, from rejoining at every collision. The rates are for 10 Pa of the vapour in 100 Pa of N2, and are forward ones alone, so less is lost where the products rejoin. Surfaces, chains and routes of several steps aren't counted, and can be far faster. Against 5 measured rates of silanes' and aluminium alkyls' eliminations at high pressure, the rates were off by a mean factor of 18.1 in ωB97M-V, 19.8 in PBE0-D3(BJ) and 86.0 in r²SCAN-D4. As free-energy barriers, in ωB97M-V, 8 differences between them of over 0.2 eV (0.68 on average) were 29% off, and 100% had the right sign. So ωB97M-V missed our pass mark (tenfold, with differences under 50% off and 85% right in sign). No transition metal's rate was checked, nor the slowing at low pressure. These rates aren't in the simulation.", "Ru(dmbd)(CO)3": {"fastest_at_400_°C": "Ru(dmbd)(CO)3 → Ru(dmbd)(CO)2 + CO", "log10 of a ceiling on the calculated channels' forward rate per second at 200, 300 and 400 °C": {"ωB97M-V": [0.7, 3.8, 5.8], "PBE0-D3(BJ)": [-1.4, 2.1, 4.5], "r²SCAN-D4": [-1.9, 1.7, 4.2], "ωB97M(2)": [-1.0, 2.4, 4.8], "CCSD(T)": [0.2, 3.4, 5.5]}}, "SiH3N(CH3)2": {"fastest_at_400_°C": "SiH3N(CH3)2 → SiHN(CH3)2 + H2", "log10 of the calculated channels' forward rate per second at 200, 300 and 400 °C": {"ωB97M-V": [-14.8, -9.8, -6.3], "PBE0-D3(BJ)": [-13.4, -8.7, -5.3], "r²SCAN-D4": [-12.9, -8.3, -4.9], "ωB97M(2)": [-15.8, -10.6, -7.0], "CCSD(T)": [-15.0, -10.0, -6.5]}}}}, "simulated_growth": {"about": "Simulated every 25 °C. Growth is the metal's atoms a nm² in the last cycle, and counts from 0.15. It's unlimited, as in chemical vapour deposition, if it's over 30 or if a dose of the precursor by itself still deposits over a quarter as much after 200 to 1,900 s of it, on the shared steps, which lack any traps or routes that this cycle's add. That deposit may then still be changing, by tenfold or more. What one reactant deposits otherwise is named at about that share, and etching is a net loss of the metal. Such rates assume an endless supply of gas. Self-limited growth needn't be saturated, since the cycle may clear the residues that stop a reactant by itself. A window is where growth is self-limited, the metal's share of the deposit is within 9 at.% of the film's, the precursor doesn't go on depositing with its residues, and no foreign solid is named. One is named only if it's favoured at the end of every dose (in unlimited growth, of the precursor's), among the elements and the incomplete set of compounds, nearly all binary, that were calculated. The face also has to hold over one atom a nm² of each of its foreign elements, even if only in whole ligands, so a solid may be favoured within a window too. Of several, the one that gains most for each of its atoms is named, though another may be more stable. Here the precursor by itself gets up to 2,900 s, which end in up to 600 doses of 2 s. Wherever growth passed those tests as self-limited, up to five cycles were also run with the precursor's dose 100 times as long, and likewise with that of any co-reactant with Al or Zn. The precursor's part of a deposit is its metal, and that co-reactant's is all the rest. Unless that part was then under 4.5 atoms a nm², or under 7.5 times the usual growth, whole runs followed with the dose 10 and 100 times as long, and one that swings gives its mean. A rise from one length to the next is steep if each usual dose's length adds over 0.15 atoms a nm², and over a quarter of the usual growth. Growth doesn't count as self-limited where that part passes 45 atoms a nm² (80 for the precursor on a metal, with a co-reactant of Si or B, or with one of Al or Zn where the precursor alone deposits under 0.15) with or after a steep rise, even if it then levels off. Where the hundredfold dose gave under 45, but over 13.5 and over 22.5 times the usual growth, a dose 1,000 times as long was run too, which counts only if its own rise is steep. All those runs start from the clean face, which a longer dose can poison sooner, so a rise can be missed. The amounts are given up to 400 °C, and not for the further runs. All four functionals put every checked deposition from a halide, a carbonyl or RuO4 too far uphill, by about half of its enthalpy's mean size, so a lack of growth, or etching, may be false even where they agree.", "doubt": "Any metal from the precursor by itself grows at this compound face's rates, though it would soon cover the face, so such growth may be false. The precursor's carbon has no sink in the model's main runs, so any that stays shuts the face, and limits the growth by assumption. A lack of deposition by the precursor alone, or a window's upper end, is therefore no sign that it's stable. In the other limit, if its carbon can also become graphite with no barrier, which may be too easy, the precursor alone first goes on depositing at 375 °C in rev-vdW-DF2. Only bare C atoms and chains become graphite, so any other fragments can jam the face, and delay that by over 100 K.", "rev-vdW-DF2": {"outcomes": {"50 to 350 °C": "no growth of RuSi, with solid C favoured", "375 to 425 °C": "self-limited growth, off the film's composition, with solid C favoured", "450 °C": "self-limited growth, off the film's composition, with solid C favoured; the precursor by itself deposits more if its residues can form RuC (which is unstable to its elements at 300 °C, and so stands for an impure film)", "475 °C": "self-limited growth, off the film's composition, with solid C favoured", "500 °C": "growth, off the film's composition, with solid C favoured; the deposit rises steeply with a longer dose of Ru(dmbd)(CO)3, to several layers; the precursor by itself deposits more if its residues can form RuC (which is unstable to its elements at 300 °C, and so stands for an impure film)", "525 to 650 °C": "unlimited growth, off the film's composition, with solid C favoured; the precursor by itself deposits more if its residues can form RuC (which is unstable to its elements at 300 °C, and so stands for an impure film)"}, "°C": [100, 150, 200, 250, 300, 350, 400], "Ru in a cycle": [0, 0, 0, 0, 0.012, 0, 0.8], "Si in a cycle": [0, 0, 0, 0, 0.018, 0, 1.2], "Ru from the precursor alone, with no sink for its carbon": [0, 0, 0, 0, 0, 0, 0], "Ru from the precursor alone, if its residues can form solids, and its carbon graphite, with no barrier": [0, 0, 0, 0, 0, 0.0092, 1.0], "still_changing_in_the_last_cycle": "300 to 350 °C", "C left in broken ligands by its first dose": [0.0064, 3.1, 16, 16, 16, 16, 16], "at_350_°C_where_the_cycles_give_no_growth": {"left_on_each_nm2": {"Si*": 14, "CH2CC*": 5.8, "CH2C(C)CCH*": 0.14, "C2*": 0.12}, "most_limiting_step": "CHC* + H* → C2H2*, in the dose and purge of SiH3N(CH3)2. Its barrier on the bare face is 0.80 eV. Made ten times faster both ways, it raises the growth a few cycles later from 2.2e-05 to 0.0013, the most of 27 tried that pile up no residue. Over the last 20 of 200 more cycles the mean growth is 0.19 with that haste, and 9.8e-08 without."}}, "r²SCAN+rVV10": {"outcomes": {"50 to 350 °C": "no growth of RuSi, with solid C favoured", "375 to 400 °C": "self-limited growth, off the film's composition, with solid C favoured", "425 °C": "self-limited growth, off the film's composition, with solid C favoured; the precursor by itself deposits more if its residues can form RuC (which is unstable to its elements at 300 °C, and so stands for an impure film)", "450 to 650 °C": "unlimited growth, off the film's composition, with solid C favoured; the precursor by itself deposits more if its residues can form RuC (which is unstable to its elements at 300 °C, and so stands for an impure film)"}, "°C": [100, 150, 200, 250, 300, 350, 400], "Ru in a cycle": [0, 0, 0, 0, 0.013, 0.14, 1.1], "Si in a cycle": [0, 0, 0, 0, 0.019, 0.21, 1.7], "Ru from the precursor alone, with no sink for its carbon": [0, 0, 0, 0, 0, 0, 0], "Ru from the precursor alone, if its residues can form solids, and its carbon graphite, with no barrier": [0, 0, 0, 0, 0, 0.021, 0.84], "still_changing_in_the_last_cycle": "325 °C", "earlier_cycles_that_did_grow_where_the_last_doesn't,_if_ten_or_more": {"350 °C": 16}, "C left in broken ligands by its first dose": [0, 0.63, 11, 16, 16, 16, 16], "at_350_°C_where_the_cycles_give_no_growth": {"left_on_each_nm2": {"Si*": 14, "CH2CC*": 2.8, "Ru(CH3C(CH)C(CH2)CH3)*": 0.75, "Ru(CH3C(CH2)C(CH2)CH2)*": 0.44}, "most_limiting_step": "Ru(CH3C(CH)C(CH2)CH3)* → Ru* + CH3C(CH)C(CH2)CH3*, in the dose and purge of SiH3N(CH3)2. Its barrier on the bare face is 1.77 eV. Made ten times faster both ways, it raises the growth a few cycles later from 0.14 to 0.42, the most of 29 tried that pile up no residue. Over the last 20 of 200 more cycles the mean growth is 0.42 with that haste, and 0.14 without. It makes a bare adatom, which real growth may not need."}}, "optB88-vdW": {"outcomes": {"50 to 650 °C": "no growth of RuSi, with solid C favoured"}, "°C": [100, 150, 200, 250, 300, 350, 400], "Ru in a cycle": [0, 0, 0, 0.0076, 0, 0, 0], "Si in a cycle": [0, 0, 0, 0.011, 0, 0, 0], "Ru from the precursor alone, with no sink for its carbon": [0, 0, 0, 0, 0, 0, 0], "Ru from the precursor alone, if its residues can form solids, and its carbon graphite, with no barrier": [0, 0, 0, 0, 0, 0, 3.2], "still_changing_in_the_last_cycle": "250 °C", "C left in broken ligands by its first dose": [0.02, 2.9, 16, 16, 16, 17, 19], "at_400_°C_where_the_cycles_give_no_growth": {"left_on_each_nm2": {"Si*": 14, "CH2CC*": 4.8, "C2*": 1.3}, "most_limiting_step": "None was found within a few cycles, but making CHC* + H* → C2H2* ten times faster both ways helps later. Over the last 20 of 200 more cycles the mean growth is 0.028 with that haste, and 0.00013 without. No other step was followed so long."}}, "RPBE": {"outcomes": {"50 °C": "no growth of RuSi", "75 to 200 °C": "no growth of RuSi, with solid C favoured", "225 to 650 °C": "no growth of RuSi"}, "°C": [100, 150, 200, 250, 300, 350, 400], "Ru in a cycle": [0, 0, 0, 0, 0, 0, 0], "Si in a cycle": [0, 0, 0, 0, 0, 0, 0], "Ru from the precursor alone, with no sink for its carbon": [0, 0, 0, 0, 0, 0, 0], "Ru from the precursor alone, if its residues can form solids, and its carbon graphite, with no barrier": [0, 0, 0, 0, 0, 0, 0], "C left in broken ligands by its first dose": [0, 0, 0, 0, 0, 0, 0], "at_400_°C_where_the_cycles_give_no_growth": {"left_on_each_nm2": {"Si*": 12}, "most_limiting_step": "Ru(dmbd)(CO)3* → Ru(dmbd)(CO)2* + CO*, in the dose and purge of Ru(dmbd)(CO)3. Its barrier on the bare face is 0.19 eV. Made ten times faster both ways, it raises the growth a few cycles later from 4.4e-08 to 3.2e-07, the most of 37 tried that pile up no residue. Over the last 20 of 200 more cycles the mean growth is 4.4e-07 with that haste, and 4.4e-08 without."}}, "rev-vdW-DF2, if every adsorbate crowds every other": {"50 to 100 °C": "no growth of RuSi", "125 to 350 °C": "no growth of RuSi, with solid C favoured", "375 °C": "no growth of RuSi; the precursor by itself deposits more if its residues can form RuC (which is unstable to its elements at 300 °C, and so stands for an impure film)", "400 to 425 °C": "no growth of RuSi", "450 to 475 °C": "no growth of RuSi; the precursor by itself deposits more if its residues can form RuC (which is unstable to its elements at 300 °C, and so stands for an impure film)", "500 to 525 °C": "no growth of RuSi", "550 to 650 °C": "no growth of RuSi; the precursor by itself deposits more if its residues can form RuC (which is unstable to its elements at 300 °C, and so stands for an impure film)"}}, "one_simulated_cycle": {"about": "Cycle 14 of rev-vdW-DF2's simulation at 400 °C, on each nm². Only the largest amounts are given.", "doses": [{"dose": "Ru(dmbd)(CO)3", "gases_given_off_less_taken_up": {"CO(g)": 2.4, "Ru(dmbd)(CO)3(g)": -0.8, "C2H2(g)": 0.59, "H2(g)": 0.27}, "left_after_its_purge": {"Si*": 14, "C2*": 1.9, "CH2CC*": 1.6, "Ru(CH3C(CH)C(CH2)CH3)*": 0.43, "Ru(CH3C(CH2)C(CH2)CH2)*": 0.22, "CHC*": 0.17}, "change_in_solids": {"Ru2Si3(s)": 0.22}}, {"dose": "SiH3N(CH3)2", "gases_given_off_less_taken_up": {"H2(g)": 4.0, "C2H2(g)": 1.9, "SiH3N(CH3)2(g)": -1.2, "CH3NCH2(g)": 1.0, "HCN(g)": 0.19}, "left_after_its_purge": {"Si*": 14, "C2*": 3.4, "CHC*": 0.18, "Ru(CH3C(CH)C(CH2)CH3)*": 0.16, "Ru(CH3C(CH2)C(CH2)CH2)*": 0.13, "CH2CC*": 0.059}, "change_in_solids": {"Ru2Si3(s)": 0.18}}]}, "simulated_window_up_to_400_°C": {"rev-vdW-DF2": "none", "r²SCAN+rVV10": "none", "optB88-vdW": "none", "RPBE": "none", "agreement": "No functional has one.", "rev-vdW-DF2, if every adsorbate crowds every other": "none", "self-limited growth, without the window's other conditions": {"rev-vdW-DF2": "375 to 400 °C", "r²SCAN+rVV10": "375 to 400 °C", "optB88-vdW": "none", "RPBE": "none"}}}